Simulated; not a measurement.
{"formula": "CaIn(BO3)2", "space_group": "R-3", "property": "a calculation that gave no result", "of": {"calculation": "magnetocrystalline anisotropy", "settings": {"functional": "r2SCAN", "self-consistent": false}}, "method": {"name": "magnetocrystalline anisotropy, for the crystal as relaxed in r²SCAN", "program": "dft"}, "notes": ["The remaining notes are on the crystal's structure and ground state.", "r²SCAN can give a metal moments that are too large, or that the real one lacks, and can choose the wrong order."], "caution": "The crystal's structure or ground state is in some doubt; see the notes after the results.", "structure": {"cell": {"a": 4.917, "c": 16.561}, "sites": [["Ca", "3a", 0, 0, 0], ["In", "3b", 0, 0, 0.5], ["B", "6c", 0, 0, 0.2427], ["O", "18f", 0.0165, 0.2859, 0.2443]], "relaxed_in": "r²SCAN", "starting_structure": "a calculated one from the Alexandria database"}, "ground_state": {"method": "r²SCAN", "program": "dft", "energy_above_hull_meV_per_atom": 107, "magnetic_order": "ferromagnetic", "kind_of_order_is_decided_in_this_method": false}, "notes_on_the_results": {"notes": ["The anisotropy is not settled, since the spins' response to spin–orbit coupling could not be solved.", "The remaining notes are on the crystal's structure and ground state.", "The magnetic order is undecided, since a rougher run with opposed spins, which are slight within the atomic spheres, ended near or below parallel spins and wasn't followed up.", "The crystal's carriers and moments are those of holes in its anions' p bands. A functional without exact exchange spreads such holes too far, and so can a hybrid on the same symmetric structure. A real crystal would probably trap them, on single anions or in bonds between two, and not be a magnetic metal."]}, "run_times": {"this_calculation": ["r²SCAN single point with force-theorem magnetic anisotropy, stopped by an error (10 atoms, 432 k-points, spin-polarised): 25 s on 16 vCPUs (AMD EPYC)."]}}